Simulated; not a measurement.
{"formula": "BiB2O4(OH)", "space_group": "P3_1", "property": "piezoelectric response", "method": {"name": "r²SCAN, from the Berry phases and stresses of strained cells, the Born charges and the vibrations at Γ, at 0 K", "program": "dft", "known_error": "In our tests of r²SCAN on three crystals like wurtzite, d₃₃ was 2 to 20% from the measured one, and a soft crystal's coefficients, or those whose electrons' and atoms' parts largely cancel, can be much further off."}, "notes": ["The H nuclei's zero-point motion is left out, and can change the response greatly where a hydrogen bond is short or a group of atoms turns easily.", "The coefficients are the independent ones of one domain, in Voigt's notation, with x along a and y in the plane of a and b. e is for a held strain, and d for a free crystal. Both change sign in the inverted crystal.", "The values leave out spin–orbit coupling.", "The remaining notes are on the crystal's structure and ground state.", "With spin–orbit coupling a gap in r²SCAN is usually too narrow, so it needn't be nearer the real one than the gap without."], "values": {"largest_longitudinal_e_C_per_m2": 2.72, "largest_longitudinal_d_pC_per_N": 17.0, "largest_shear_d_pC_per_N": 22.0, "size_of_hydrostatic_d_pC_per_N": 19.9, "largest_longitudinal_g_mV_m_per_N": 78.3, "largest_thickness_coupling_k2_percent": 22.9, "largest_shear_thickness_coupling_k2_percent": 9.8, "largest_clamped_film_e31f_C_per_m2": 0.77, "largest_harvesting_figure_GPa": 3.0, "e_C_per_m2": {"e11": -0.27, "e14": 0.44, "e15": -0.84, "e22": -0.22, "e31": -1.47, "e33": -2.72}, "d_pC_per_N": {"d11": -2.2, "d14": 10.8, "d15": -21.2, "d22": -1.4, "d31": -1.4, "d33": -17.0}, "elastic_constants_GPa": {"C11": 194, "C12": 55.5, "C13": 65.5, "C33": 149, "C44": 40.0, "C14": -0.6, "C15": -1.4}}, "structure": {"cell": {"a": 6.688, "c": 6.681}, "sites": [["Bi", "3a", 0.0505, 0.4328, 0], ["H", "3a", 0.5681, 0.2388, 1.0093], ["B", "3a", 0.1105, 0.103, 0.402], ["B", "3a", 0.3899, 0, 0.2156], ["O", "3a", 0.0125, 0.0677, 0.9293], ["O", "3a", 0.1335, 0.3353, 0.4081], ["O", "3a", 0.144, 0.5765, 0.6929], ["O", "3a", 0.3405, 0.1487, 0.3438], ["O", "3a", 0.5455, 0.3968, 0.7694]], "relaxed_in": "r²SCAN", "starting_structure": "a calculated one from the Materials Cloud three-dimensional crystals database, as copied in the data set Massive Atomic Diversity"}, "ground_state": {"method": "r²SCAN", "program": "dft", "energy_above_hull_meV_per_atom": 5, "magnetic_order": "none"}, "notes_on_the_results": {"notes": ["The longitudinal e is largest in size along c, at −2.72 C/m². Of that, +0.26 comes from the electrons with the atoms held, and −2.98 from the atoms' shifts.", "A plate's most nearly longitudinal thickness vibration has a coupling k² of up to 22.9%, with the plate's normal along c. Along it, the static permittivity with the cell held is 18.9, and the stiffness against stretching is 149 GPa. A shear thickness vibration's k² is up to 9.8%, with the normal along (x, y, z) = (0.69, 0.69, 0.22). Its motion is along (x, y, z) = (−0.10, −0.14, 0.99), with an e of 0.90 C/m² in size and a stiffness at zero field of 41.5 GPa. The static permittivity along that normal is 20.2.", "In a film that its substrate holds in the plane, the transverse coefficient e₃₁,f, which is the charge on its faces for a stretch in the plane, is up to 0.77 C/m² in size, with the film's normal along (x, y, z) = (−0.30, 0.95, 0.07). With that normal, e₃₁,f is +0.77 C/m² for a stretch along (x, y, z) = (0.77, 0.28, −0.57), against −0.15 for one across that. Of the +0.77, +0.04 comes from the electrons with the atoms held, and +0.73 from the atoms' shifts. The harvesting figure e₃₁,f²/ε is up to 3.0 GPa, with the normal along (x, y, z) = (−0.30, 0.95, 0.07), where the film's relative permittivity is 22.4.", "In size, the largest longitudinal d is 17.0 pC/N, along c. The largest voltage coefficient g of a plate with electrodes on its faces, which is d over the free crystal's permittivity, both along its normal, is 78.3 mV m/N, along c. The largest shear coefficient of any cut is 22.0 pC/N in size, with the field along (x, y, z) = (0.00, −0.99, 0.12), and the shear in a plane that contains the field. The hydrostatic coefficient, which is the polarisation that an equal pressure on all sides gives, is 19.9 pC/N in size. For a field along the polar axis, in whichever sense gives the larger result, the least of the three principal strain coefficients is 1.4 pC/N, so the crystal swells in every direction.", "The remaining notes are on the crystal's structure and ground state.", "Without spin–orbit coupling, a wide gap in r²SCAN of an oxide of Bi is typically within about 10% of the measured edge of absorption."]}, "run_times": {"this_property": ["r²SCAN DFPT Γ-point phonons, permittivity and Born charges with their ground state (27 atoms, 4×4×4 k-mesh, further k-points of its own for the field's response): 65 s on 16 vCPUs (AMD EPYC).", "r²SCAN single point with Berry-phase polarisation (27 atoms, 4×4×4 k-mesh): 14 s on 4 vCPUs (AMD EPYC).", "r²SCAN single point with Berry-phase polarisation, 4 runs (27 atoms, 4×4×4 k-mesh): 10 to 12 s each on 16 vCPUs (AMD EPYC), summing to 43 s.", "Together these used 30 vCPU-minutes."]}}